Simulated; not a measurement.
{"formula": "Ba3O2S", "space_group": "P-3m1", "property": "spin–orbit splittings at the band edges", "method": {"name": "r²SCAN with spin–orbit coupling", "program": "dft", "known_error": "In our tests on 11 semiconductors with no atom heavier than tellurium, r²SCAN's split-off energies were typically 5% under the measured ones (in Carrier and Wei, arXiv:cond-mat/0403409), while its gaps are usually too narrow, and its spin splittings have had only one test against measurement (Sakano et al., arXiv:1205.3005)."}, "notes": ["The bands, and so the gap, were made self-consistent with spin–orbit coupling, with no atom moved.", "The crystal has an inversion, which with time reversal keeps every level twofold, so no band's spins are split.", "The remaining notes are on the crystal's structure and ground state.", "The gap in r²SCAN is typically 20 to 30% too narrow, by our tests."], "values": {"r²SCAN_gap_without_the_coupling_eV": 2.31, "r²SCAN_gap_with_the_coupling_eV": 2.27, "valence_top_at": "Γ", "conduction_bottom_at": "M", "valence_spin_splitting_meV": 0, "valence_spin_splitting_coefficient_α_eV_Å": 0, "conduction_spin_splitting_meV": 0, "conduction_spin_splitting_coefficient_α_eV_Å": 0}, "structure": {"cell": {"a": 4.107, "c": 10.147}, "sites": [["Ba", "1a", 0, 0, 0], ["Ba", "2d", "1/3", "2/3", 0.3024], ["O", "2d", "1/3", "2/3", 0.8487], ["S", "1b", 0, 0, 0.5]], "relaxed_in": "r²SCAN", "starting_structure": "a calculated one from the Open Quantum Materials Database"}, "ground_state": {"method": "r²SCAN", "program": "dft", "energy_above_hull_meV_per_atom": 76, "magnetic_order": "none"}, "notes_on_the_results": {"notes": ["Without the coupling, neither edge is a threefold level that lies clear of the other bands, so no split-off energy is given."]}, "run_times": {"this_property": ["r²SCAN+SOC single point with band energies (6 atoms, 72 k-points, with a search for the band edges over many further k-points): 7 s on 16 vCPUs (AMD EPYC)."]}}